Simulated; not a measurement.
{"subject": "Diffusion of one Cu adatom on monolayer 1T-PtSe₂", "series": ["Adatoms on monolayer 1T-PtSe₂, in which the adatom changes", "Cu adatoms on free-standing monolayers, in which the monolayer changes"], "substrate": "The cell has Pt₁₆Se₃₂ and one adatom, in 14.74 × 14.74 Å at 60°, and is 18.2 Å high. The sheet is free-standing, with no atom held, and its unstrained r²SCAN+rVV10 lattice constant is 3.684 Å. The clean slab was relaxed in each semilocal method, also from one random shake, which found nothing lower by over 0.02 eV.", "method": {"r²SCAN+rVV10": "Plane-wave PAW in the DFT code, with a cutoff of 570 eV (the middle of a smooth one), 2 × 2 k-points centred on Γ, Gaussian smearing of 0.01 eV extrapolated to zero, and a dipole correction. Spin is collinear, with a free moment. Each site and saddle is converged to 0.03 eV/Å on DFT's own forces, and each saddle's DFT curvature along its path is negative or nearly zero, unless a doubt says otherwise. Forces had an SCF tolerance of 1e-6 eV an atom, which is looser than the default. Each energy had the default, and the program's search for lower electronic states.", "rev-vdW-DF2": "Converged in the same way at its own lattice constant (+0.9%), with a cutoff of 420 eV. Its points began at r²SCAN+rVV10's, and it had no search of its own for other sites or paths.", "PBEsol": "Converged in the same way at its own lattice constant (+0.4%), with a cutoff of 420 eV. Its points began at r²SCAN+rVV10's, and it had no search of its own for other sites or paths.", "HSE06+D3(BJ)": "Single points on r²SCAN+rVV10's structures, at 420 eV, with the search for lower electronic states. D3 has its published weights, under which its coefficients can jump along a path, so the barriers are HSE06's without it. Only each route's highest saddle was repeated.", "search": "The learned potential PET-MAD-S v1.6.0 and then PET-OMAD-S v1.0.0, corrected to this case's 40 r²SCAN+rVV10 points, proposed the structures. From 8 unlike places it found 2 sites and traced 2 paths between sites. Exchange with the surface's atoms isn't covered. Every energy here is DFT's, but which sites a saddle joins, and the stability of each point in other directions, rest on that corrected potential.", "left_out": "The energies have no zero-point or thermal part, and no spin–orbit coupling. The cell is neutral, and the surface has no defects but those named."}, "known_errors": ["Against 87 measured barriers on flat faces, mostly of metals, r²SCAN+rVV10's median error is 26% (0.08 eV), more often too high than too low, which misses our mark of 20%. Between cases that share an adatom or a substrate and differ by over 0.1 eV, it has the right order in 169 of 186 pairs, with a mean error of 47% of the mean difference. The measurements have errors too, and those of different laboratories sometimes differ severalfold. Only 9 of them aren't on metals (Ge(001), Si(001), TiO2(110), graphene), and there the median error is 31% (0.09 eV), or 26% in PBEsol.", "Against 26 measured adsorption energies of metal atoms, nearly all on metals, r²SCAN+rVV10's median error is 26% (0.53 eV; always guessing the measured median gives 15%), and it binds too strongly in 21. That misses our mark of 10%.", "A harder search from other starts, begun on another potential, was made for 10 random cases of this sort. It changed 1 of 8 barriers by over 0.03 eV (+0.03 eV), and 1 more had a value in only one of the searches. Rearranged structures are only met by chance, and it met one over 0.1 eV below the usual search's lowest in none of those cases. In one its lowest site was 0.4 eV (15%) higher.", "In 5 random cases on sheets, a wider cell changed barriers by a mean of 0.01 eV (2% of their mean size) and at most 0.02 eV, and adsorption energies by a mean of 0.03 eV (1% of their mean size) and at most 0.08 eV. In 1 case the larger cell gave no barrier."], "meanings": "An adsorption energy is from the clean slab and the free atom, and is negative where the atom binds. A barrier for hopping is the highest saddle on the lowest route that was found from the adatom's lowest site to a copy of it, less that site's energy. A structure counts as rearranged, and not as a site, if an atom of the slab has left its place, or if the adatom lies over 2 Å below where it would touch the slab from above (by covalent radii).", "doubts": ["Some of these results are doubtful; see the notes after them."], "energies_eV": {"barrier for hopping, in the easiest direction": {"r²SCAN+rVV10": 0.191, "rev-vdW-DF2": 0.131, "PBEsol": 0.159, "HSE06": 0.137}, "adsorption energy": {"r²SCAN+rVV10": -2.131, "rev-vdW-DF2": -1.82, "PBEsol": -2.16, "HSE06+D3(BJ)": -1.757}}, "agreement_between_methods": ["The barrier for hopping spans 0.060 eV among these 4 methods, or 39% of their mean size.", "The adsorption energy spans 0.403 eV among these 4 methods, or 20% of their mean size.", "They agree on the sign of each energy that more than one of them gives."], "rates_per_second": {"about": "At 25, 100, 250 and 400 °C, for crossing one copy of that saddle from the site that its barrier counts from, by transition-state theory with no tunnelling or recrossing. Every method takes r²SCAN+rVV10's prefactors, which treat the adatom alone, on a held slab, as a quantum harmonic oscillator. The prefactors haven't been checked against measurements, and an error of 0.1 eV in a barrier changes a rate 49-fold at 25 °C and 5.6-fold at 400 °C.", "hopping, in the easiest direction": {"prefactor": "1.8e12, 1.8e12, 1.8e12, 1.8e12 (from vibrations of 3.4, 3.5 and 3.7 THz at the site, and 4.4 and 5.3 THz across the saddle)", "note": "The barrier is under 3 kT from 250 °C in rev-vdW-DF2, and from 400 °C in PBEsol and HSE06. The motion is then no longer by separate hops, and the rate is only a scale.", "r²SCAN+rVV10": "1.1e9, 4.8e9, 2.7e10, 6.9e10", "rev-vdW-DF2": "1.1e10, 3.1e10, 1.0e11, 1.9e11", "PBEsol": "3.8e9, 1.3e10, 5.4e10, 1.2e11", "HSE06": "8.8e9, 2.6e10, 8.8e10, 1.7e11", "fastest_over_slowest": "10, 6.5, 3.8, 2.8"}}, "routes_in_r²SCAN+rVV10": {"barrier for hopping, in the easiest direction": "Routes of this height span the whole plane. On the corrected potential one of them has 2 moves, of 2.1 and 2.1 Å, and advances by (1.8, 3.2) Å."}, "sites_and_saddles_in_r²SCAN+rVV10": {"lowest site": {"place": "the site above a chalcogen of the lower plane", "nearest_neighbours_A": "1 Se at 2.39, 2 Se at 2.40", "height_over_the_clean_slab's_outermost_atom_A": 1.23, "most_displaced_atom_of_the_slab": "Se, by 0.09 Å", "adatom's_Bader_charge_e": 0.4, "adatom's_Hirshfeld_moment_muB": 0.05, "cell's_moment_muB": 0.5, "atoms_around_the_adatom_A": "Cu 0.00 0.00 0.00; Se -1.81 -1.05 -1.14; Se 1.82 -1.06 -1.15; Se -0.01 2.11 -1.15; Pt 1.84 1.06 -2.52; Pt -1.85 1.06 -2.52; Pt 0.00 -2.13 -2.52; Se 0.00 0.00 -3.85"}, "saddle of the hop": {"energy_over_the_lowest_site_eV": 0.191, "place": "0.8 Å from the site above Pt", "nearest_neighbours_A": "2 Se at 2.29, 1 Pt at 2.80", "height_over_the_clean_slab's_outermost_atom_A": 1.35, "most_displaced_atom_of_the_slab": "Se, by 0.09 Å", "adatom's_Bader_charge_e": 0.37, "adatom's_Hirshfeld_moment_muB": 0.0, "adatom's_rough_share_of_the_motion_along_the_path": 0.94, "atoms_around_the_adatom_A": "Cu 0.00 0.00 0.00; Se 1.86 0.33 -1.30; Se -1.86 0.33 -1.30; Pt 0.00 -0.76 -2.69; Se 0.00 -2.87 -1.35; Se 0.00 3.51 -1.32; Pt 1.84 2.45 -2.64; Pt -1.84 2.45 -2.64"}, "other site 1": {"energy_over_the_lowest_site_eV": 0.081, "place": "the site above Pt", "nearest_neighbours_A": "3 Se at 2.40, 1 Pt at 2.64", "height_over_the_clean_slab's_outermost_atom_A": 1.18, "most_displaced_atom_of_the_slab": "Pt, by 0.14 Å", "adatom's_Bader_charge_e": 0.43, "adatom's_Hirshfeld_moment_muB": 0.02, "cell's_moment_muB": 0.5, "atoms_around_the_adatom_A": "Cu 0.00 0.00 0.00; Se 0.00 -2.09 -1.17; Se -1.81 1.05 -1.17; Se 1.81 1.05 -1.17; Pt 0.00 0.00 -2.64; Se 3.70 -2.13 -1.17; Se 0.00 4.27 -1.17; Se -3.70 -2.13 -1.17; Se 1.88 -1.08 -3.87; Se -1.88 -1.08 -3.87; Se 0.00 2.17 -3.87; Pt 3.70 -0.02 -2.50; Pt -3.70 -0.02 -2.50; Pt 1.87 -3.19 -2.50; Pt -1.87 -3.19 -2.50; Pt -1.83 3.21 -2.50; Pt 1.83 3.21 -2.50"}}, "clean_surface": {"band_edges_on_a_Γ_centred_3x3_mesh_from_the_vacuum_eV": {"r²SCAN+rVV10": [-5.95, -4.36], "HSE06+D3(BJ)": [-6.08, -4.12]}, "the_same_at_the_k_points_of_the_adatom's_runs,_which_can_miss_the_edges": {"r²SCAN+rVV10": [-5.95, -4.35], "HSE06+D3(BJ)": [-6.08, -4.12]}}, "free_atom": {"moment_muB": {"r²SCAN+rVV10": 1.0, "rev-vdW-DF2": 1.0, "PBEsol": 1.0, "HSE06+D3(BJ)": 1.0}}, "notes_on_the_results": {"doubts": ["In r²SCAN+rVV10 the lowest site, saddle of the hop and other site 1 have partly filled or nearly touching levels, so the energy and moment there may depend on the cell and the k-mesh, and no polaron was sought.", "In HSE06+D3(BJ) the lowest site and saddle of the hop have partly filled or nearly touching levels, so the energy and moment there may depend on the cell and the k-mesh, and no polaron was sought."]}, "run_times": ["r²SCAN+rVV10 scan of a sheet's lattice constant in the DFT code (3 atoms): 21 s on 8 vCPUs (AMD EPYC).", "r²SCAN+rVV10 relaxation of a clean slab (48 atoms): 189 s on 16 vCPUs (AMD EPYC).", "search for sites and paths on the learned potential PET-MAD-S v1.6.0 (49 atoms): 47 s on 8 vCPUs (Intel Xeon).", "r²SCAN+rVV10 single points that steer the search in the DFT code, 4 runs (49 atoms): 48 to 270 s each on 16 vCPUs (AMD EPYC, Intel Xeon Platinum 8488C).", "search for sites and paths on the learned potential PET-OMAD-S v1.0.0, corrected to the DFT points so far, 4 runs (49 atoms): 116 to 502 s each on 8 vCPUs (AMD EPYC, Intel Xeon).", "r²SCAN+rVV10 points that settle a minimum, and its search for lower states, in the DFT code, 3 runs (49 atoms): 562 to 1,360 s each on 16 vCPUs (AMD EPYC, Intel Xeon 6975P-C).", "r²SCAN+rVV10 points that settle a saddle, and its search for lower states, in the DFT code (49 atoms): 1,699 s on 16 vCPUs (AMD EPYC).", "r²SCAN+rVV10 single point of a clean slab, with the search for lower states, in the DFT code (48 atoms): 529 s on 16 vCPUs (Intel Xeon).", "r²SCAN+rVV10 states of a free atom in the DFT code (1 atoms): 40 s on 8 vCPUs (AMD EPYC).", "r²SCAN+rVV10 single point of a clean slab, for its band edges, in the DFT code (48 atoms): 19 s on 32 vCPUs (Intel Xeon).", "r²SCAN+rVV10 single points for the adatom's vibrations in the DFT code, 2 runs (49 atoms): 325 to 576 s each on 16 vCPUs (AMD EPYC, Intel Xeon).", "rev-vdW-DF2 scan of a sheet's lattice constant in the DFT code (3 atoms): 20 s on 8 vCPUs (AMD EPYC).", "rev-vdW-DF2 relaxation of a clean slab, 2 runs (48 atoms): 35 to 145 s each on 16 vCPUs (Intel Xeon, Intel Xeon Platinum 8488C).", "rev-vdW-DF2 single point of a clean slab, with the search for lower states, in the DFT code (48 atoms): 95 s on 16 vCPUs (Intel Xeon).", "rev-vdW-DF2 states of a free atom in the DFT code (1 atoms): 23 s on 8 vCPUs (AMD EPYC).", "rev-vdW-DF2 points that settle a saddle, and its search for lower states, in the DFT code (49 atoms): 432 s on 16 vCPUs (Intel Xeon).", "rev-vdW-DF2 points that settle a minimum, and its search for lower states, in the DFT code, 2 runs (49 atoms): 149 to 305 s each on 16 vCPUs (AMD EPYC).", "PBEsol scan of a sheet's lattice constant in the DFT code (3 atoms): 13 s on 8 vCPUs (AMD EPYC).", "PBEsol relaxation of a clean slab, 2 runs (48 atoms): 21 to 378 s each on 16 vCPUs (AMD EPYC, Intel Xeon).", "PBEsol single point of a clean slab, with the search for lower states, in the DFT code (48 atoms): 104 s on 16 vCPUs (Intel Xeon).", "PBEsol states of a free atom in the DFT code (1 atoms): 11 s on 8 vCPUs (AMD EPYC).", "PBEsol points that settle a saddle, and its search for lower states, in the DFT code (49 atoms): 533 s on 16 vCPUs (Intel Xeon).", "PBEsol points that settle a minimum, and its search for lower states, in the DFT code, 2 runs (49 atoms): 211 to 262 s each on 16 vCPUs (Intel Xeon).", "HSE06+D3(BJ) single point of a clean slab, with the search for lower states, in the DFT code (48 atoms): 36 s on one H100.", "HSE06+D3(BJ) states of a free atom in the DFT code (1 atoms): 22 s on 8 vCPUs (AMD EPYC).", "HSE06+D3(BJ) single point of a clean slab, for its band edges, in the DFT code (48 atoms): 9 s on one H100.", "HSE06+D3(BJ) single points, with the search for lower states, in the DFT code (49 atoms): 65 s on one H100."]}